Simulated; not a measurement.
{"series": "Defects between the atoms in GaP, at a charge of +2, as scatterers of heat", "what_changes": "the guest", "about": "These values are gathered from the members' own records, and the series may have further members that aren't given here. A pair of members is compared in the methods that have both. The methods disagree on it if two put it in opposite orders, each by more than any stated margin, and it's otherwise too close to tell if one is within that margin. Signs are counted likewise. A percentage is null where the mean size is within the margin. Agreement between methods doesn't show that they're right.", "quantities": [{"quantity": "the thermal resistivity that 1e20 defects per cm³ add at 300 K, in m K/kW", "methods_and_checks": ["Each value is from VASP's force constants in that method, our T-matrix for one defect, and phono3py's Boltzmann equation, with our own sum over the three lowest branches. HSE06 and PBEsol take part of their force constants from r²SCAN, so the three aren't independent. Scattering by free carriers is left out, and for dopants that give them the measured added resistivity is typically four times r²SCAN's. For other impurities r²SCAN's is typically off by a factor of 1.6, either way. Both missed our pass mark of 1.5. Defects nearly always lower the conductivity, so the tally of signs says little here."], "members": [{"member": "Mg", "r²SCAN": 7.26, "HSE06": 7.06, "PBEsol": 7.9}, {"member": "Si", "r²SCAN": 8.68, "HSE06": 8.22, "PBEsol": 9.56}, {"member": "Zn", "r²SCAN": 16.2, "HSE06": 15.0, "PBEsol": 15.5}], "agreement": {"all methods": {"on_each_member's_sign": {"agree": 3, "disagree": 0}, "on_each_pair's_order": {"agree": 3, "disagree": 0}}, "HSE06 against r²SCAN": {"on_each_member's_sign": {"agree": 3, "disagree": 0}, "on_each_pair's_order": {"agree": 3, "disagree": 0}, "mean_difference": -0.62, "mean_absolute_difference_as_percent_of_the_mean_size": 5.8, "mean_absolute_difference_in_changes_between_members_as_percent_of_their_mean_size": 11.2}, "PBEsol against r²SCAN": {"on_each_member's_sign": {"agree": 3, "disagree": 0}, "on_each_pair's_order": {"agree": 3, "disagree": 0}, "mean_difference": 0.273, "mean_absolute_difference_as_percent_of_the_mean_size": 6.9, "mean_absolute_difference_in_changes_between_members_as_percent_of_their_mean_size": 17.7}}}, {"quantity": "the fall in the conductivity, as a mean over directions, at 300 K with 1e20 defects per cm³, in per cent", "methods_and_checks": ["Each value is from VASP's force constants in that method, our T-matrix for one defect, and phono3py's Boltzmann equation, with our own sum over the three lowest branches. HSE06 and PBEsol take part of their force constants from r²SCAN, so the three aren't independent. Scattering by free carriers is left out, and for dopants that give them the measured added resistivity is typically four times r²SCAN's. For other impurities r²SCAN's is typically off by a factor of 1.6, either way. Both missed our pass mark of 1.5. Defects nearly always lower the conductivity, so the tally of signs says little here."], "members": [{"member": "Mg", "r²SCAN": 42.7, "HSE06": 44.4, "PBEsol": 43.7}, {"member": "Si", "r²SCAN": 47.1, "HSE06": 48.2, "PBEsol": 48.4}, {"member": "Zn", "r²SCAN": 62.5, "HSE06": 62.9, "PBEsol": 60.4}], "agreement": {"margin": 1.0, "all methods": {"on_each_member's_sign": {"agree": 3, "disagree": 0}, "on_each_pair's_order": {"agree": 3, "disagree": 0}}, "HSE06 against r²SCAN": {"on_each_member's_sign": {"agree": 3, "disagree": 0}, "on_each_pair's_order": {"agree": 3, "disagree": 0}, "mean_difference": 1.07, "mean_absolute_difference_as_percent_of_the_mean_size": 2.1, "mean_absolute_difference_in_changes_between_members_as_percent_of_their_mean_size": 6.6}, "PBEsol against r²SCAN": {"on_each_member's_sign": {"agree": 3, "disagree": 0}, "on_each_pair's_order": {"agree": 3, "disagree": 0}, "mean_difference": 0.0667, "mean_absolute_difference_as_percent_of_the_mean_size": 2.9, "mean_absolute_difference_in_changes_between_members_as_percent_of_their_mean_size": 17.2}}}]}